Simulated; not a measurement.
{"formula": "Be2Te7Cl6", "space_group": "Pnnm", "property": "point defect", "of": {"defect": "Br on Cl's site", "site": ["Cl", "8h", 0.143, 0.1508, 0.1453]}, "method": {"name": "r²SCAN+rVV10 supercell at one k-point, searched from several starting structures in PBEsol, corrected for its size, and set against HSE06's band edges", "program": "VASP 6.6.1, with our DFT code for the band edges and the permittivity, and pydefect 0.10.1 for the correction"}, "notes": ["An electron that might trap itself beside it wasn't sought. Only the nearest neighbours are listed, so longer bonds may be left out.", "The remaining notes are on the crystal's structure and ground state.", "The gap in r²SCAN+rVV10 is typically 20 to 30% too narrow, by our tests.", "With spin–orbit coupling a gap in r²SCAN+rVV10 is usually too narrow, so it needn't be nearer the real one than the gap without."], "caution": "Some of these results are doubtful; see the notes after them.", "structure": {"cell": {"a": 5.427, "b": 9.772, "c": 16.58}, "sites": [["Be", "4e", 0, 0, 0.0803], ["Te", "2c", 0, 0.5, 0], ["Te", "4f", 0, 0.5, 0.2408], ["Te", "8h", 0.1689, 0.1105, 0.3699], ["Cl", "4g", 0.2437, 0.9136, 0], ["Cl", "8h", 0.143, 0.1508, 0.1453]], "relaxed_in": "r²SCAN+rVV10", "starting_structure": "a measured one from the Crystallography Open Database"}, "values": {"stable_charges": null, "transition_levels": null, "formation_energy_with_fermi_level_at_valence_band_top_eV": null, "formation_energy_with_fermi_level_in_mid_gap_eV": null}, "ground_state": {"method": "r²SCAN+rVV10", "program": "our DFT code", "energy_above_hull_meV_per_atom": 0, "magnetic_order": "none"}, "notes_on_the_results": {"notes": ["Charges from +2 to −2 were calculated, in a supercell of 60 atoms whose images lie 10.9 Å apart. There, at one mean-value k-point, away from Γ, VASP relaxed 16 defect structures with PBEsol, and then, with r²SCAN+rVV10, the best at each charge that the defect held. A relaxation stops, often at its first step in the second functional, once it is predicted to gain under 4 meV more in the first or 8 meV in the second, and that gain is counted. One that runs out of steps may have up to 50 meV left. The size correction (after Kumagai and Oba) uses a static permittivity taken as 10.2 to 19.2 by axis. In our DFT code's perturbation theory with r²SCAN a polar vibration is too near zero in frequency to fix the permittivity, and that vibration is taken as real and very soft. Of two sites it is on the one that is lowest at a charge of 0, by 0.17 eV in PBEsol. Its other charges were started only there, and on another site its levels may differ.", "The band edges are HSE06's, by our DFT code, 1.8 eV apart. Aligned by the mean electrostatic potential, HSE06's valence-band top lies 0.28 eV below r²SCAN+rVV10's, and its conduction-band bottom 0.18 eV above r²SCAN+rVV10's, whose gap is 1.34 eV with the supercell's settings. These values leave out spin–orbit coupling, which narrows the ground state's gap by 0.16 eV. Unless it is said below, a deep level stays put while those edges move, so its depth changes by that edge's shift.", "The defect's levels aren't settled, since at a charge of +2 the whole cell rearranged. Started from the same rearrangement, the perfect supercell gains nothing that matters in PBEsol, so the rearrangement is the defect's own, and reaches too far for this cell.", "The study goes on without counting those runs of the defect, so none of the numbers below is settled. That leaves no calculated state at a charge of +2, though one there may be stable. It may lie far lower, so any formation energy below may be far too high, and any charge beyond those that were calculated is a guess. The states that are counted give no level in the gap.", "At a charge of 0, it has 1 Be at 2.17 Å, where Cl had 1 Be at 1.98 Å.", "Formation energy, not settled: 0.70 eV with the Fermi level in mid-gap (0.70 eV at the valence-band top and 0.70 eV at the conduction-band bottom), with chemical potentials, counted from the elements at 0 K, of −1.08 eV for Br and −1.07 eV for Cl, in equilibrium with Br₂ gas at 1000 K and 1 bar, elemental Te and solid BeCl₂ from the Materials Project. By these energies the crystal can't form from Cl₂ at 1000 K and 1 bar (−1.20 eV for Cl), so the growth that needs the least of that gas is taken, whether or not it is the best.", "At a charge of +2 and −2 at least one starting structure didn't settle, or rearranged the whole cell, and is left out.", "These further numbers aren't settled. A state at a charge of +2 isn't counted, since the whole cell rearranged. If it is counted, then by r²SCAN+rVV10's own states, at +2, 0 and −2, the uncounted state at a charge of +2 misses being stable by 0.51 eV. A carrier in a wide orbital is counted from its band edge there, and moves with it from r²SCAN to HSE06. The energy of so spread a hole depends on the cell. At its one k-point, the perfect crystal's highest filled level lies 0.13 eV below the valence-band top.", "The remaining notes are on the crystal's structure and ground state.", "The ground state's band edges weren't searched for again with spin–orbit coupling, so its gap with that may be too wide."], "on_the_method": {"known_error": "This sort of defect wasn't checked systematically, but donors' levels deeper than 0.1 eV were 0.4 eV from measured ones on average, and anion vacancies' 0.6 eV; formation energies were 0.5 eV off for Schottky and Frenkel pairs, nearly all in halides, and a like calculation of neutral oxygen vacancies was 0.8 eV off."}}, "run_times": {"this_property": ["Our DFT code, r²SCAN single point (30 atoms, 12 k-points): 20 s on 4 vCPUs (AMD EPYC).", "Our DFT code, r²SCAN single point (30 atoms, 48 k-points): 16 s on 16 vCPUs (AMD EPYC).", "Our DFT code, r²SCAN single point with band energies, 5 runs (30 atoms): from 13 s (12 k-points, bands at 15 k-points) to 25 s (12 k-points, bands at 28 k-points) on 16 vCPUs, summing to 1.8 min.", "Our DFT code, HSE06 single point with band energies (30 atoms, 8 k-points, bands at 3 k-points): 3.0 min on 32 vCPUs (Intel Xeon).", "Our DFT code, r²SCAN DFPT Γ-point phonons, permittivity and Born charges with their ground state (30 atoms, 24 k-points, further k-points of its own for the field's response): 2.6 min on 16 vCPUs (AMD EPYC).", "Our DFT code, r²SCAN DFPT Γ-point phonons with their ground state (30 atoms, 72 k-points): 9.0 min on 16 vCPUs (Intel Xeon).", "pydefect, finite-size charge corrections, 16 runs: 2 s each on 4 vCPUs (Intel Xeon), summing to 32 s.", "Its runs, timed or not, include those on the perfect crystal, and any on an element, but not those behind its hull of competing phases."]}}